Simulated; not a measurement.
{"formula": "Fe3Co4Ge2", "space_group": "P-3m1", "property": "shifts of the vibrations at Γ with pressure", "method": {"name": "harmonic modes at Γ, from force constants by displacements in r²SCAN, in cells with 2% less and more volume, with the shape and atoms relaxed, in the same magnetic order", "program": "The DFT code, with our own scripts for the modes and their slopes", "known_error": "In our only test on a metal, Sb, the slope was nearly twice the measured one, while in 14 insulators without moments, half of 62 measured slopes, all under 10 cm⁻¹ per GPa, were met within 0.4."}, "notes": ["A Grüneisen parameter is −d ln ν/d ln V, and a slope is that times the frequency over the bulk modulus, both at zero pressure and 0 K.", "In our tests, two codes' Grüneisen parameters differed by up to 0.15 for lines above 170 cm⁻¹, and mostly by up to 0.4 for those from 90 to 150, and none under 90 was compared. For a line near 90 cm⁻¹ that pressure softens fast, they were −5.9 and −4.4.", "In our tests on 20 non-magnetic metals in r²SCAN, 1.5 times the k-points along each axis changed the highest line's Grüneisen parameter by 3% or less in 18, and by 10 and 14% in the other two.", "The k-points can move a metal's low modes far: in our tests a denser mesh raised one by half in one metal, and made a large imaginary one real in another.", "The remaining notes are on the crystal's structure and ground state.", "r²SCAN puts the magnetic metals Cr, Fe and Co too low in energy beside many of their compounds, so one that has been made can seem unstable, most of all where that element is among its competing phases.", "r²SCAN can give a metal moments that are too large, or that the real one lacks, and can choose the wrong order."], "caution": "Some of these results are doubtful; see the notes after them.", "structure": {"cell": {"a": 4.019, "c": 7.465}, "sites": [["Fe", "1a", 0, 0, 0], ["Fe", "2d", "1/3", "2/3", 0.4375], ["Co", "2c", 0, 0, 0.3322], ["Co", "2d", "1/3", "2/3", 0.1077], ["Ge", "2d", "1/3", "2/3", 0.7775]], "relaxed_in": "r²SCAN", "starting_structure": "a calculated one from the Alexandria database"}, "values": {"highest_mode_slope_cm-1_per_GPa": 2.2, "highest_mode_gruneisen_parameter": 1.42, "least_gruneisen_parameter_of_modes_from_50_cm-1": 1.4, "modes": [{"frequency_cm-1": 122, "symmetry": "Eg", "allowed_in": "Raman", "gruneisen_parameter": 1.4, "slope_cm-1_per_GPa": 0.9, "kinetic_energy_and_motion": "Ge 54%, Co 42%"}, {"frequency_cm-1": 131, "symmetry": "Eu", "allowed_in": "infrared", "gruneisen_parameter": 1.7, "slope_cm-1_per_GPa": 1.2, "kinetic_energy_and_motion": "Fe 57%, Co 42%"}, {"frequency_cm-1": 182, "symmetry": "A2u", "allowed_in": "infrared", "gruneisen_parameter": 1.63, "slope_cm-1_per_GPa": 1.6, "kinetic_energy_and_motion": "Co 53%, Ge 32%; stretches Fe–Ge"}, {"frequency_cm-1": 183, "symmetry": "A1g", "allowed_in": "Raman", "gruneisen_parameter": 1.65, "slope_cm-1_per_GPa": 1.7, "kinetic_energy_and_motion": "Ge 67%, Fe 19%; stretches Fe–Ge"}, {"frequency_cm-1": 205, "symmetry": "Eu", "allowed_in": "infrared", "gruneisen_parameter": 1.7, "slope_cm-1_per_GPa": 1.9, "kinetic_energy_and_motion": "Ge 51%, Fe 43%; stretches Fe–Ge"}, {"frequency_cm-1": 224, "symmetry": "A1g", "allowed_in": "Raman", "gruneisen_parameter": 2.09, "slope_cm-1_per_GPa": 2.6, "kinetic_energy_and_motion": "Co 76%"}, {"frequency_cm-1": 226, "symmetry": "Eg", "allowed_in": "Raman", "gruneisen_parameter": 2.08, "slope_cm-1_per_GPa": 2.6, "kinetic_energy_and_motion": "Co 71%, Fe 17%; stretches Co–Ge"}, {"frequency_cm-1": 236, "symmetry": "A2u", "allowed_in": "infrared", "gruneisen_parameter": 2.17, "slope_cm-1_per_GPa": 2.8, "kinetic_energy_and_motion": "Co 52%, Fe 40%"}, {"frequency_cm-1": 252, "symmetry": "A1g", "allowed_in": "Raman", "gruneisen_parameter": 1.89, "slope_cm-1_per_GPa": 2.6, "kinetic_energy_and_motion": "Co 86%; stretches Co–Ge"}, {"frequency_cm-1": 253, "symmetry": "A2u", "allowed_in": "infrared", "gruneisen_parameter": 1.84, "slope_cm-1_per_GPa": 2.5, "kinetic_energy_and_motion": "Fe 48%, Ge 31%, Co 21%; stretches Fe–Ge and Co–Ge"}, {"frequency_cm-1": 254, "symmetry": "Eg", "allowed_in": "Raman", "gruneisen_parameter": 1.89, "slope_cm-1_per_GPa": 2.6, "kinetic_energy_and_motion": "Fe 79%, Co 21%"}, {"frequency_cm-1": 258, "symmetry": "Eg", "allowed_in": "Raman", "gruneisen_parameter": 1.88, "slope_cm-1_per_GPa": 2.7, "kinetic_energy_and_motion": "Co 66%, Ge 34%; stretches Co–Ge"}, {"frequency_cm-1": 259, "symmetry": "Eu", "allowed_in": "infrared", "gruneisen_parameter": 2.01, "slope_cm-1_per_GPa": 2.9, "kinetic_energy_and_motion": "Fe 52%, Co 46%"}, {"frequency_cm-1": 259, "symmetry": "A2u", "allowed_in": "infrared", "gruneisen_parameter": 2.15, "slope_cm-1_per_GPa": 3.1, "kinetic_energy_and_motion": "Fe 66%, Co 31%; stretches Fe–Ge"}, {"frequency_cm-1": 263, "symmetry": "Eu", "allowed_in": "infrared", "gruneisen_parameter": 1.86, "slope_cm-1_per_GPa": 2.7, "kinetic_energy_and_motion": "Co 62%, Ge 20%, Fe 18%; stretches Co–Ge"}, {"frequency_cm-1": 279, "symmetry": "A1g", "allowed_in": "Raman", "gruneisen_parameter": 1.42, "slope_cm-1_per_GPa": 2.2, "kinetic_energy_and_motion": "Fe 70%, Co 25%; stretches Fe–Ge"}], "bulk_modulus_GPa": 182, "percent_change_of_axes_for_1_percent_of_volume": {"a": 0.32, "c": 0.35}}, "ground_state": {"method": "r²SCAN", "program": "dft", "energy_above_hull_meV_per_atom": 33, "magnetic_order": "ferromagnetic"}, "notes_on_the_results": {"notes": ["If it's really a metal, free electrons largely hide the infrared lines.", "A separate calculation of its harmonic spectrum, by frozen waves, found no imaginary mode at its own wavevectors."]}, "run_times": {"this_property": ["r²SCAN relaxation in a fixed cell, 7 runs (9 atoms, 1,029 k-points, spin-polarised): from 17 s (2 steps) to 27 s (3 steps) on 16 vCPUs (AMD EPYC), summing to 2.7 min.", "r²SCAN finite-difference Γ-point phonons with their ground state, 3 runs (9 atoms, 1,029 k-points, spin-polarised): 10 to 12 min each on 16 vCPUs, summing to 33 min.", "Together these used 9.4 vCPU-hours."]}}